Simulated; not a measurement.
{"formula": "Ta2C", "space_group": "Pnnm", "property": "surface energy and work function", "of": {"face": "(1 0 0)", "termination": "half a plane of C, with 2 Ta at 1.23 Å beneath it as cut"}, "method": {"name": "r²SCAN on a slab", "program": "dft", "known_error": "In our r²SCAN tests, work functions were 0.2 eV too low on average and up to 0.7 (37 faces of 16 crystals), and five elements' mean surface energies within 21% of measurement; compounds' are untested."}, "notes": ["The surface stress is rough: in our test on one face of a metal, it went from 0.8 to 1.9 N/m with the mesh and the thickness.", "The cut leaves half of one plane on each side, and a face that ends in a whole plane can have very different values.", "The cut breaks 35.6 Ta–Ta (2.92 to 3.07 Å) and 17.8 Ta–C (2.16 to 2.24 Å) bonds per nm², for the two new faces together.", "The slab is bare and stoichiometric. A learned potential (PET-OMat) chose its cut and starting positions, from which r²SCAN relaxed it. A reconstruction may have been missed, and no other thickness was tried.", "The values leave out spin–orbit coupling."], "values": {"surface_energy_J_per_m2": 3.61, "work_function_eV": 5.14, "tensile_surface_stress_averaged_over_directions_N_per_m": 2.7, "outer_atoms_move_out_from_slab_middle_A": {"C": -0.28}}, "structure": {"cell": {"a": 4.902, "b": 5.511, "c": 3.06}, "sites": [["Ta", "4g", 0.2419, 0.3449, 0], ["C", "2a", 0, 0, 0]], "relaxed_in": "r²SCAN", "starting_structure": "a calculated one from the Alexandria database", "slab": {"atoms": 36, "thickness_A": 14.7, "surface_cell": {"a": 6.12, "b": 6.3, "gamma": 61.0}}}, "ground_state": {"method": "r²SCAN", "program": "dft", "energy_above_hull_meV_per_atom": 44, "magnetic_order": "none"}, "notes_on_the_results": {"notes": ["Another cut of this face gives 3.81 J/m², as the mean of its two sides.", "The remaining notes are on the crystal's structure and ground state.", "The crystal lies 44 meV per atom above another structure of this formula, a measured one (COD 8101059) in space group P-3m1."]}, "run_times": {"this_property": ["The learned potential PET-OMat, first guess at the structure, which DFT may not use (6 atoms): 9 s on 4 vCPUs (AMD EPYC).", "The learned potential PET-OMat, screening and relaxations of candidate slabs, 4 runs (at most 112 atoms): from 34 s (1 face) to 2.5 min (14 faces) on 16 vCPUs, summing to 4.5 min.", "r²SCAN relaxation in a fixed cell, 4 runs (cell with vacuum): from 26 s (18 atoms, 96 k-points, 6 steps) to 48 s (36 atoms, 36 k-points, 8 steps) on 16 vCPUs (AMD EPYC), summing to 2.2 min.", "r²SCAN single point, 8 runs: from 10 s (6 atoms, 2,520 k-points) to 39 s (36 atoms, 81 k-points, cell with vacuum) on 16 vCPUs (AMD EPYC), summing to 2.9 min.", "Together these used 2.6 vCPU-hours.", "These runs were for 4 cuts of its faces together."]}}